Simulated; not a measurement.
{"formula": "ScZrS3", "space_group": "P-6c2", "property": "orbital make-up of the electronic states", "method": {"name": "r²SCAN, with Löwdin's projections of the states", "program": "our DFT code", "known_error": "In our tests on 61 crystals, our DFT code and VASP agreed within 0.05 eV on a centre and 1 point on a share nine times in ten, but another choice of orbitals often changes a share by 10 to 60% of itself, and typically moves a centre by 0.1 eV, or by 0.3 for an early metal's d and 0.7 for a metal's p."}, "notes": ["Our DFT code projects the states on free atoms' orbitals, made orthogonal by Löwdin's method, and our own script averages over energy, so counts and shares are approximate.", "A shell's centre is the mean energy of the middle 80% of its filled states, over all its element's atoms, and its marks are the means around their 10% and 90% points. Its count includes its share of the bonds, so a formally empty shell has one too.", "Energies are from the Fermi level, and states are counted down to −17 eV. A shell may have gaps between its marks, so its centre is a mean and needn't be a level. Weight in a distant band can pull a mark far out, and the centre too.", "Densities of states are of both spins, and are converged to about 5%, except beside narrow peaks and in dips. Those at the Fermi level are averaged over about 0.1 eV, so beside a steep edge they take in its tail.", "The rest of the states lies in shells that aren't named, such as most elements' outer s, or in no orbital, as between the atoms. Most metals' empty p shells aren't projected on, so their neighbours' counts and shares take in part of that weight.", "The d shell of Sc is wide enough to take in part of the neighbours' states, so its weight in the filled states and at the Fermi level can be too high."], "values": {"filled_shells": {"Sc 3d": {"electrons_per_atom": 1.7, "centre_eV": null, "lower_mark_eV": null, "upper_mark_eV": -0.8}, "Zr 4d": {"electrons_per_atom": 2.7, "centre_eV": null, "lower_mark_eV": null, "upper_mark_eV": -0.7}, "S 3p": {"electrons_per_atom": 4.7, "centre_eV": -4.09, "lower_mark_eV": -5.6, "upper_mark_eV": -2.6}}, "states_at_the_fermi_level_per_eV_per_atom": 0.22, "mean_states_per_eV_per_atom_in_ranges_from_the_fermi_level": {"−1.5 to 0 eV": 0.13, "−0.3 to 0 eV": 0.22, "0 to 0.3 eV": 0.24, "0 to 1.5 eV": 0.64}, "shares_at_the_fermi_level_percent": {"Zr 4d": 39, "Sc 3d": 38, "S 3p": 19, "the rest": 4}, "states_at_the_fermi_level_per_eV_per_atom_of_its_element": {"Sc 3d": 0.43, "Zr 4d": 0.43, "S 3p": 0.068}}, "structure": {"cell": {"a": 6.357, "c": 6.282}, "sites": [["Sc", "2a", 0, 0, 0], ["Zr", "2c", "1/3", "2/3", 0], ["S", "6k", 0.0166, 0.3313, 0.25]], "relaxed_in": "r²SCAN", "starting_structure": "a calculated one from the Alexandria database"}, "ground_state": {"method": "r²SCAN", "program": "our DFT code", "energy_above_hull_meV_per_atom": 83, "magnetic_order": "none"}, "notes_on_the_results": {"notes": ["Part of Sc 3d lies far down, among the s bands, which pull its lower mark down to −10.2 eV, and can pull its centre too, which comes out at −4.06 eV, so neither is given as a value.", "Part of Zr 4d lies far down, among the s bands, which pull its lower mark down to −10.5 eV, and can pull its centre too, which comes out at −4.26 eV, so neither is given as a value.", "Within 1.5 eV of the Fermi level the density of states, per eV and atom and averaged over about 0.1 eV, is highest (1.06) at +1.20 eV. Unaveraged, it is under 0.002, as in a gap or a very light band, from about −1.94 to −1.24 eV."]}, "run_times": {"this_property": ["Our DFT code, r²SCAN single point with density of states (10 atoms, 294 k-points, 1,584-point k-mesh for the density of states): 26 s on 16 vCPUs (Intel Xeon)."]}}